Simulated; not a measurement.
{"material": "amorphous SiO₂/largely crystalline HfO₂ with an oxide layer of 50% Hg and 50% Mo", "family": "dipole layers between amorphous silica and largely crystalline hafnia", "design": {"dopant": "Mo", "codopant": "Hg", "share": 50}, "added_cations_1e14_per_cm2": {"Hg": 3.63, "Mo": 3.63}, "method": "Learned potentials made this structure. NEP89 quenched the two films, and PET-MAD relaxed them, and then, with every mass set to 25 u, melted the middle of the stack at 5000 K, held it at 3200 K for 4.5 ps, cooled it to 1400 K in 9 ps and then to 100 K, and relaxed it. r²SCAN at 500 eV (PAW, Γ point, dipole correction) then relaxed it for up to 12 steps, towards 0.12 eV/Å. Atoms tagged 0 stayed where the potentials put them, and those tagged 2 moved as one body. The undoped stacks' and crystalline oxides' values were calculated beforehand in the DFT code, with the same PAW files. A threshold shift is the vacuum step of a blank, which is the same stack with a layer of HfO₂, less this stack's.", "check_against_measurements": "This method missed its check: for six elements, differences between mean shifts were 0.32 V off, where 0.25 was allowed and predicting no change gives 0.44. That supports a large change's direction, and not its size. The other quantities are unchecked. No measured shift was compared for Hg. No measured shift was compared for Mo.", "limits": "There is no silicon channel, gate metal or fixed charge, and the layer was put at the interface by hand. The potentials have no explicit long-range electrostatics. PET-MAD's energies favour large dipoles more than r²SCAN's do, so it probably exaggerates differences between layers. The slab's free faces can set its gap. The melt's height is fixed by an assumed volume for each oxide, which the added thickness mostly repeats.", "note": "This is one small glass. Its step scatters from glass to glass by 0.6 to 1.2 V, depending on the layer, so only the mean of many is a prediction. A state's shares are as the DFT code divides it among the atoms, and another division would give other shares.", "zero_of_the_shifts": "The blank only adds HfO₂ to HfO₂, which should shift nothing, yet its vacuum step lies 0.26 ± 0.05 V from that of the stack with no layer, for an unknown cause. So the zero of these shifts is unsure by about that much, and those from the blank were mostly more negative than the measured ones.", "threshold_shift_of_all_cells_V": {"mean": -0.669, "standard_error": 0.073, "cells": 98, "mean_from_the_stack_with_no_layer": -0.416}, "left_out_of_the_mean_because": "the gap was under 0.2 eV", "r2SCAN": {"vacuum_step_hafnia_less_silica_eV": -1.51, "slab_gap_eV": 0.012, "highest_filled_state_shares": {"O": 0.96, "Si": 0.03, "Hf": 0.0, "Hg": 0.0, "Mo": 0.0}, "lowest_empty_state_shares": {"O": 0.92, "Si": 0.0, "Hf": 0.04, "Hg": 0.04, "Mo": 0.0}, "threshold_shift_V": 0.128, "largest_force_left_eV_per_angstrom": 0.438, "dopants": {"Hg": {"effective_coordination_number": 1.69, "oxygen_bond_angstrom": 2.071, "share_of_its_oxygens_on_Si": 0.33, "share_of_its_oxygens_on_Hf": 0.5}, "Mo": {"effective_coordination_number": 3.69, "oxygen_bond_angstrom": 1.767, "share_of_its_oxygens_on_Si": 0.07, "share_of_its_oxygens_on_Hf": 0.53}}, "Si_O_Si_bridges": 47, "oxygens_on_one_Si": 3, "O_O_bonds": 0}, "structure_from_the_learned_potentials": {"cell_angstrom": [10.5, 10.5, 30.0], "elements": "O O O O O O O O Si O Si O O O Si O Si O O Si O Si O O Si Si Si O O O Si O O O Si O Si O O O Si O O O O O O O O Si Si Si Si O Si O O O O Si O O Si O Si O Si O O O Si Si Hf O O Hf Hf O O O O Hf O O O O O Hf O Hf O O O O Hf O O Hf O Hf O Hf O O O O O O Hf O O O O Hf Hf Hf O Hf O O Hf O O O Hf O Hf O O O Hf Hf O O Hf O Hf O O O Hf O Hf O O Hg O O Mo Mo Hg O O O Mo O O O O O Mo O O Hg Hg O O O", "tags": "001010101101101100101000000111100101010101101000101000101111001110101011212122221212212111121121211212122211222212112122112122122122112111121211111111111111111111111111", "positions_angstrom": [[5.346, 7.885, 5.537], [6.791, 5.822, 5.938], [5.867, 0.249, 9.941], [0.037, 2.566, 6.753], [6.461, 6.438, 12.024], [3.437, 4.273, 8.172], [8.86, 5.322, 12.165], [1.665, 0.792, 5.785], [3.83, 8.943, 11.243], [7.634, 1.995, 10.413], [1.586, 2.216, 6.547], [7.313, 4.929, 10.01], [0.315, 9.063, 10.693], [2.336, 8.826, 7.284], [7.421, 0.578, 9.576], [1.8, 3.293, 10.126], [7.77, 0.373, 6.386], [4.191, 5.452, 5.914], [6.722, 3.819, 12.295], [1.474, 7.513, 7.76], [5.599, 1.6, 12.064], [8.383, 5.905, 6.207], [7.542, 0.557, 7.982], [5.347, 9.317, 7.734], [9.937, 8.491, 5.997], [5.214, 8.133, 8.848], [2.143, 9.734, 5.922], [1.65, 4.302, 12.669], [5.137, 8.616, 12.103], [3.916, 8.368, 9.728], [9.181, 9.129, 11.192], [5.153, 6.782, 7.933], [8.458, 3.424, 8.073], [2.937, 2.184, 12.141], [2.932, 2.97, 8.987], [3.599, 0.028, 11.129], [5.375, 6.476, 6.336], [7.739, 8.848, 12.092], [8.534, 5.994, 7.833], [2.536, 8.193, 11.806], [9.028, 3.075, 6.575], [8.225, 1.825, 12.969], [9.884, 5.041, 9.801], [8.937, 9.77, 6.087], [0.671, 6.546, 11.649], [9.098, 7.178, 5.461], [3.725, 9.862, 5.482], [1.899, 6.135, 6.98], [8.574, 10.074, 10.008], [8.52, 4.809, 8.943], [6.523, 7.989, 11.525], [2.922, 4.879, 6.741], [5.168, 9.394, 6.105], [10.449, 7.977, 7.452], [9.73, 1.188, 12.883], [0.84, 8.941, 5.218], [6.44, 7.991, 9.881], [9.69, 10.181, 12.442], [9.015, 7.463, 10.621], [1.583, 2.985, 11.722], [6.382, 10.398, 5.672], [2.355, 1.893, 7.934], [1.3, 7.826, 10.829], [4.211, 2.283, 9.735], [7.079, 2.281, 11.922], [8.192, 1.866, 5.878], [4.725, 1.117, 10.746], [2.261, 3.598, 5.95], [1.627, 7.233, 9.339], [8.988, 4.465, 5.723], [9.749, 6.104, 11.033], [7.31, 5.153, 11.633], [3.968, 2.387, 24.356], [1.57, 9.343, 19.233], [2.679, 4.14, 24.726], [5.515, 7.595, 19.531], [1.303, 4.139, 23.257], [0.18, 9.389, 22.96], [7.96, 5.882, 22.766], [7.955, 9.384, 22.765], [6.806, 4.121, 21.144], [3.965, 9.387, 24.357], [6.829, 5.922, 19.287], [5.434, 5.888, 22.959], [5.119, 7.637, 24.778], [9.259, 4.098, 20.515], [2.707, 9.387, 22.774], [2.654, 2.972, 17.273], [0.01, 0.067, 17.064], [0.238, 0.521, 19.401], [9.534, 6.256, 18.565], [7.925, 7.636, 24.718], [9.354, 1.913, 18.839], [8.629, 4.404, 16.726], [1.302, 7.64, 23.258], [1.554, 7.66, 21.188], [2.674, 0.637, 24.728], [2.834, 5.834, 20.591], [4.041, 7.619, 20.907], [3.97, 5.887, 24.354], [1.547, 0.675, 21.104], [6.554, 4.138, 23.252], [6.828, 0.574, 21.101], [10.365, 7.64, 24.782], [5.121, 4.138, 24.779], [2.677, 7.64, 24.73], [4.989, 7.595, 17.263], [4.881, 5.959, 15.038], [9.213, 9.387, 24.349], [2.71, 5.891, 22.773], [0.183, 2.389, 22.96], [5.429, 9.389, 22.962], [1.629, 4.116, 21.107], [9.215, 2.388, 24.35], [5.614, 0.544, 19.416], [2.956, 9.422, 20.656], [5.116, 0.638, 24.781], [2.79, 2.495, 20.58], [7.923, 0.64, 24.714], [10.364, 0.638, 24.778], [0.363, 7.69, 19.549], [6.787, 7.704, 21.15], [7.926, 4.14, 24.727], [9.342, 7.494, 20.898], [6.546, 0.639, 23.249], [7.957, 2.396, 22.766], [8.201, 9.345, 20.659], [0.186, 5.89, 22.965], [10.368, 4.136, 24.78], [4.825, 9.44, 15.194], [1.3, 0.639, 23.256], [9.215, 5.886, 24.352], [6.626, 2.367, 19.215], [9.364, 0.626, 20.954], [6.549, 7.639, 23.248], [4.121, 4.118, 20.898], [5.562, 4.204, 19.48], [0.208, 2.153, 12.005], [4.068, 0.767, 20.669], [2.708, 2.385, 22.774], [8.261, 5.764, 20.67], [5.431, 2.389, 22.961], [8.25, 2.377, 20.575], [1.739, 1.934, 18.837], [1.179, 9.361, 14.669], [6.202, 2.283, 15.897], [4.018, 2.907, 18.729], [6.796, 9.355, 19.165], [4.345, 9.432, 16.813], [4.608, 5.764, 16.69], [0.736, 5.309, 14.078], [1.606, 6.202, 19.06], [2.973, 5.028, 16.81], [0.041, 6.192, 15.752], [10.057, 5.189, 17.189], [2.633, 9.622, 16.76], [10.277, 1.241, 14.461], [5.817, 4.622, 17.272], [5.107, 0.511, 17.36], [4.312, 9.304, 19.068], [0.911, 0.264, 15.571], [2.189, 1.542, 15.868], [4.261, 3.071, 15.75], [3.666, 2.675, 13.898], [8.39, 1.73, 16.988], [4.324, 5.881, 19.072], [9.576, 9.31, 19.162], [0.74, 3.859, 17.302]]}, "structure_after_r2SCAN": {"cell_angstrom": [10.5, 10.5, 30.0], "elements": "O O O O O O O O Si O Si O O O Si O Si O O Si O Si O O Si Si Si O O O Si O O O Si O Si O O O Si O O O O O O O O Si Si Si Si O Si O O O O Si O O Si O Si O Si O O O Si Si Hf O O Hf Hf O O O O Hf O O O O O Hf O Hf O O O O Hf O O Hf O Hf O Hf O O O O O O Hf O O O O Hf Hf Hf O Hf O O Hf O O O Hf O Hf O O O Hf Hf O O Hf O Hf O O O Hf O Hf O O Hg O O Mo Mo Hg O O O Mo O O O O O Mo O O Hg Hg O O O", "tags": "001010101101101100101000000111100101010101101000101000101111001110101011212122221212212111121121211212122211222212112122112122122122112111121211111111111111111111111111", "positions_angstrom": [[5.346, 7.885, 5.537], [6.791, 5.822, 5.938], [5.834, 0.25, 9.907], [0.037, 2.566, 6.753], [6.28, 6.328, 12.002], [3.437, 4.273, 8.172], [8.771, 5.415, 12.198], [1.665, 0.792, 5.785], [3.791, 9.028, 11.227], [7.637, 1.985, 10.381], [1.586, 2.216, 6.547], [7.307, 4.915, 10.013], [0.22, 9.042, 10.627], [2.336, 8.826, 7.284], [7.389, 0.572, 9.56], [1.764, 3.228, 10.106], [7.77, 0.373, 6.386], [4.191, 5.452, 5.914], [6.812, 3.747, 12.32], [1.474, 7.513, 7.76], [5.652, 1.563, 12.062], [8.383, 5.905, 6.207], [7.542, 0.557, 7.982], [5.347, 9.317, 7.734], [9.937, 8.491, 5.997], [5.214, 8.133, 8.848], [2.143, 9.734, 5.922], [0.917, 4.204, 12.456], [5.072, 8.63, 12.109], [3.916, 8.446, 9.724], [9.091, 9.017, 11.192], [5.153, 6.782, 7.933], [8.458, 3.424, 8.073], [2.948, 2.471, 12.206], [2.932, 2.97, 8.987], [3.591, 0.126, 11.186], [5.375, 6.476, 6.336], [7.716, 8.592, 12.13], [8.534, 5.994, 7.833], [2.464, 8.329, 11.774], [9.028, 3.075, 6.575], [8.317, 1.685, 12.903], [9.874, 5.004, 9.839], [8.937, 9.77, 6.087], [0.659, 6.598, 11.679], [9.098, 7.178, 5.461], [3.725, 9.862, 5.482], [1.899, 6.135, 6.98], [8.444, 10.022, 10.104], [8.52, 4.809, 8.943], [6.397, 7.887, 11.551], [2.922, 4.879, 6.741], [5.168, 9.394, 6.105], [10.449, 7.977, 7.452], [9.801, 0.984, 12.867], [0.84, 8.941, 5.218], [6.405, 7.951, 9.916], [9.637, 9.942, 12.497], [9.033, 7.408, 10.568], [1.494, 2.919, 11.688], [6.382, 10.398, 5.672], [2.355, 1.893, 7.934], [1.272, 7.84, 10.813], [4.226, 2.331, 9.759], [7.146, 2.223, 11.912], [8.192, 1.866, 5.878], [4.753, 1.151, 10.729], [2.261, 3.598, 5.95], [1.625, 7.244, 9.346], [8.988, 4.465, 5.723], [9.772, 6.04, 11.086], [7.259, 5.12, 11.633], [4.423, 1.897, 24.357], [1.998, 8.86, 19.232], [3.134, 3.65, 24.727], [5.938, 7.114, 19.519], [1.758, 3.649, 23.257], [0.636, 8.9, 22.96], [8.415, 5.392, 22.766], [8.41, 8.894, 22.766], [7.247, 3.643, 21.127], [4.42, 8.897, 24.358], [7.226, 5.44, 19.272], [5.889, 5.398, 22.959], [5.574, 7.147, 24.778], [9.638, 3.638, 20.698], [3.162, 8.898, 22.774], [3.115, 2.433, 17.267], [0.339, -0.325, 17.058], [0.672, 0.04, 19.376], [9.929, 5.734, 18.759], [8.38, 7.146, 24.718], [9.819, 1.532, 18.895], [9.352, 4.175, 16.657], [1.757, 7.15, 23.259], [2.01, 7.143, 21.162], [3.129, 0.148, 24.729], [3.244, 5.381, 20.554], [4.479, 7.134, 20.892], [4.426, 5.397, 24.355], [1.99, 0.194, 21.093], [7.009, 3.649, 23.252], [7.278, 0.11, 21.093], [10.82, 7.15, 24.782], [5.576, 3.648, 24.78], [3.132, 7.15, 24.73], [5.411, 7.1, 17.294], [5.327, 5.456, 15.047], [9.668, 8.897, 24.35], [3.165, 5.401, 22.774], [0.638, 1.9, 22.961], [5.884, 8.9, 22.962], [2.087, 3.636, 21.04], [9.67, 1.899, 24.35], [6.041, 0.058, 19.398], [3.393, 8.94, 20.648], [5.572, 0.149, 24.782], [3.254, 1.938, 20.567], [8.378, 0.15, 24.715], [10.818, 0.148, 24.779], [0.76, 7.241, 19.575], [7.248, 7.187, 21.131], [8.381, 3.651, 24.728], [9.794, 7.078, 20.969], [7.001, 0.149, 23.25], [8.412, 1.906, 22.767], [8.634, 8.88, 20.664], [0.641, 5.4, 22.966], [10.823, 3.647, 24.781], [5.425, 8.904, 15.207], [1.755, 0.149, 23.257], [9.67, 5.396, 24.353], [7.064, 1.886, 19.218], [9.812, 0.141, 20.942], [7.004, 7.149, 23.249], [4.577, 3.631, 20.954], [5.987, 3.715, 19.46], [0.351, 1.766, 11.918], [4.522, 0.276, 20.69], [3.164, 1.895, 22.775], [8.676, 5.381, 20.657], [5.886, 1.9, 22.961], [8.662, 1.857, 20.6], [2.224, 1.36, 18.821], [1.392, 9.093, 14.588], [6.668, 1.796, 15.831], [4.448, 2.41, 18.773], [7.213, 8.87, 19.179], [4.832, 8.957, 16.789], [5.051, 5.286, 16.702], [0.94, 5.071, 14.188], [1.958, 5.704, 18.992], [3.451, 4.474, 16.787], [0.87, 5.885, 16.023], [10.749, 4.818, 17.367], [3.141, 9.124, 16.641], [10.368, 1.005, 14.432], [6.228, 4.098, 17.272], [5.558, 0.064, 17.367], [4.735, 8.84, 19.063], [1.039, -0.018, 15.48], [2.379, 1.146, 15.786], [4.636, 2.33, 15.763], [3.852, 2.482, 13.95], [8.859, 1.564, 17.032], [4.712, 5.375, 19.066], [9.986, 8.832, 19.145], [1.256, 3.357, 17.437]]}, "run_times": ["melt and quench of 2 cells with the learned potential PET-MAD, 64 runs (168 atoms): 3,523 to 6,731 s each on 4 vCPUs (AMD EPYC, Intel Xeon).", "r²SCAN relaxation, 121 runs (168 atoms): 166 to 1,417 s each on 16 vCPUs (AMD EPYC, Intel Xeon).", "HSE06 single point, 3 runs (168 atoms): 482 to 1,076 s each on 16 vCPUs (AMD EPYC, Intel Xeon)."]}